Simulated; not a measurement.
{"formula": "MgZn4Ga", "space_group": "F-43m", "property": "relaxed structure and formation energy", "method": {"name": "r²SCAN", "program": "dft", "known_error": "On alloys and other crystals with few anions or none in our tests, it missed measured formation enthalpies by 0.05 eV per atom and volumes by 1.5% on average. Its competing phases and elements may have used any of our builds. Put on one zero, their energies agreed within 0.13 meV per atom in nine of ten, but about one magnetic run in fifty ended in another state."}, "notes": ["A learned potential took the relaxation's first steps, and DFT finished it. No distortion of lower symmetry was looked for, except any that an order of spins or orbitals brings, so the crystal may be unstable against one.", "The hull is built from a list of measured and predicted phases of these elements, in the same method. Most of those were relaxed by a learned potential and then loosely by DFT, which in a few left the potential's cell as it was.", "The states at the Fermi level are averaged over about 0.1 eV.", "The formation energy is relative to hcp Mg, hcp Zn and α-Ga.", "Our list of phases has no other structure of this formula, so none was compared."], "structure": {"cell": {"a": 7.282}, "sites": [["Mg", "4a", 0, 0, 0], ["Zn", "16e", 0.6254, 0.6254, 0.6254], ["Ga", "4c", 0.25, 0.25, 0.25]], "relaxed_in": "r²SCAN", "before_relaxation": {"source": "a calculated one from the Alexandria database", "space_group": "F-43m", "cell": {"a": 7.418}, "sites": [["Mg", "4a", 0, 0, 0], ["Zn", "16e", 0.6254, 0.6254, 0.6254], ["Ga", "4c", 0.25, 0.25, 0.25]]}}, "values": {"formation_energy_eV_per_atom": 0.0, "energy_above_hull_meV_per_atom": 87, "cohesive_energy_eV_per_atom": 1.74, "band_gap_eV": 0.0, "states_at_fermi_level_per_eV_per_atom": 0.29, "unenhanced_sommerfeld_coefficient_mJ_per_K2_per_mol_of_atoms": 0.67, "density_g_per_cm3": 6.11, "volume_Å3_per_atom": 16.09, "magnetic_order": "none", "dimensions_of_bonding": 3, "is_polar": false, "nearest_neighbours_Å": {"Zn–Zn": 2.57, "Mg–Zn": 3.02, "Zn–Ga": 3.02}, "neighbours": {"Mg": "12 Zn at 3.02 Å and 4 Ga at 3.15 Å", "Zn": "6 Zn (3 at 2.57 and 3 at 2.58 Å), 3 Mg at 3.02 Å and 3 Ga at 3.02 Å [icosahedron]", "Ga": "12 Zn at 3.02 Å and 4 Mg at 3.15 Å"}, "lowest_mixture_of_other_formulas": [{"formula": "Mg2Zn11", "space_group": "Pm-3", "share_of_atoms": 0.788, "formation_energy_eV_per_atom": -0.084, "structure_is_from": "the Materials Project"}, {"formula": "Mg2Ga5", "space_group": "I4/mmm", "share_of_atoms": 0.159, "formation_energy_eV_per_atom": -0.137, "structure_is_from": "the Materials Project"}, {"formula": "Ga", "share_of_atoms": 0.053}], "energy_above_that_mixture_meV_per_atom": 87}, "notes_on_the_results": {"notes": ["No lower state came from starting with parallel spins."]}, "run_times": {"relaxation_and_ground_state": ["The learned potential PET-MAD, first guess at the structure, which DFT may not use (6 atoms): 10 s on 4 vCPUs (Intel Xeon).", "r²SCAN single point, 4 runs (6 atoms): from 6 s (7×7×7 k-mesh, light settings) to 9 s (5×5×5 k-mesh, spin-polarised) on 4 vCPUs (AMD EPYC), summing to 31 s.", "r²SCAN relaxation, 2 runs (6 atoms, 4 steps): 10 s (7×7×7 k-mesh) and 14 s (1,024 k-points) on 4 vCPUs (AMD EPYC).", "r²SCAN single point with band energies (6 atoms, 8×8×8 k-mesh, bands at 96 k-points): 13 s on 4 vCPUs (AMD EPYC).", "Together these used 5.2 vCPU-minutes."]}}